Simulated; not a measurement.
{"film": "amorphous In–Ga–Zn oxide (In:Ga:Zn = 10:1:1)", "defect": "an oxygen vacancy", "series": "Oxygen vacancies in amorphous In–Ga–Zn oxide (In:Ga:Zn = 10:1:1), from site to site", "method": "Plane-wave PAW DFT in our DFT code, at the one k-point (¼, ¼, ¼) and at the film's own fixed lattice. r²SCAN found the structures, with the middle of a smooth cutoff at 330 eV in the searches and then at 540 eV. HSE06, DD-PBE0 and HISS are single points at those structures, at 510 eV. DD-PBE0 has 1/ε∞ = 0.25 of exact exchange, by the film's calculated ε∞, and HISS is a double range-separated hybrid. An even number of electrons was relaxed without spin, and then tested for a lower magnetic state in r²SCAN, but in the hybrids only at saddles with a narrow gap. \"HSE06, relaxed\" is no single point, but has each structure converged again in HSE06. At each charge DFT relaxed starting structures about the site, and for a full shell that stayed there a learned potential proposed more. The lowest form at the site was taken, which needn't be the lowest in the cell. Where hops were searched, it then settled, step by step, into any lower minimum that it reaches with its electrons kept, either over less than 0.2 eV or, if that minimum is no hop away, by a way no higher than its lowest hop. Values are for the settled form unless they say otherwise. A vacancy lies at that O site of the perfect film which is left over when all O are matched to those by the least movement, so it can move while trapped electrons stay on some of the same metals. An ionised one often settles at another site, and its main level then includes that move. Annealing, which wasn't done, would let an ionised one find lower sites and the glass close up further about it, and so raise its levels. A formation energy has the Fermi level at the conduction edge, counts O from ½O₂ and H from ½H₂ at rest, and has Kumagai and Oba's correction for a charge's images. A level (q/q′) is the Fermi level at which those charges tie. Levels are counted from the same method's conduction edge in the perfect cell, with its atoms at rest, so a negative one is in the gap and a positive one in the band. That edge is at Γ, from a 2×2×2 mesh. Electrons that spread over more than a quarter of the atoms are the band's, and give no value. Atoms' shares and charges, lengths and harmonic wavenumbers are r²SCAN's. A free energy adds the ideal gas and three modes for each atom that comes or goes, and no other change in the film's vibrations or edges. To see whether the glass itself had relaxed, each full shell's form was undone, with any missing O put back in the best of up to 25 holes. A form one hop away wasn't, and may include such a gain. It's the end of one of the lowest few hops, and others may end lower. In, Ga and Zn count as bonded to O within 2.65, 2.35 and 2.5 Å, and to H within 2.45, 2.2 and 2.25. A bond to O is broken or made if it passes that by 0.15 Å on both sides. Coordinates are in Å from the O, the vacant site, the H or the middle of two H.", "film's_making": "The film is modelled by 7 cubic, periodic and stoichiometric cells of 177 atoms, with no surface and no hydrogen of their own. A learned potential cooled each from a melt, at 30 K/ps from 1,900 to 700 K, at no pressure. Most compositions were cooled more slowly, but those like this one then tend to crystallise. 1 more of this film's cells was dropped for beginning to crystallise. r²SCAN relaxed the cells to zero pressure, though a cube keeps a shear stress of about 1 GPa, and aged them: it put a vacancy (neutral, and +2) or a proton at each O, or a hydride beside each metal atom, relaxed, undid that and relaxed again, and kept any form that was over 0.04 eV lower with no O–O or metal–metal bond. A wider search can still find lower ones. A sputtered or ALD film isn't made so, and its structure may differ.", "known_errors": "At 34 sites r²SCAN's search was repeated with twice the effort and another seed. Of their 60 forms, 49 kept their energy within 0.05 eV. Seven came out lower, by up to 0.4 eV (about 30% of r²SCAN's gap), and four higher, by up to 0.75. Forms in five compositions were relaxed again in cells eight times as large, in r²SCAN at the lower cutoff and with no new search. Some bare vacancies then gave their electrons to the band, and fell by 0.4 to 1.5 eV (30% of r²SCAN's gap or more), so the small cell can hold forms that a film wouldn't. They were all three neutral ones whose filled level lay within 0.3 eV of the conduction edge, three of 13 from there to 0.7, and seven of nine at +1 within 0.6, but none of 13 deeper forms. With electrons kept at the defect, 39 levels moved by 0.05 eV (root mean square; 4% of that gap), and 81 formation energies by 0.06, but 20 others, in which more than five atoms move over 0.5 Å, by 0.18 (15%). At the same structures, 16 r²SCAN levels differed in VASP by 0.04 eV, and 40 formation energies by 0.07 (root mean squares; 3 and 5% of the gap). From each method's conduction edge, 29 levels lay on average 0.57 eV higher in r²SCAN than in the RPA with G₀W₀'s edge, and 0.40 higher in HSE06 (19 and 14% of G₀W₀'s gap). DD-PBE0's and HISS's differed from the RPA's by 2 and 5% of it (root mean squares), though their gaps are 17% wider. Where the ionised vacancy barely stays at its site, how far it settles depends on the search. ", "lab_check": "We found no measured thermodynamic level or formation energy of this defect in an amorphous film, so those and their trends with composition are unchecked. In crystalline ZnO, each method makes the vacancy deep, with no stable +1 charge, as is observed. Its filled level's depth there was 32% (1.0 eV) less than its absorption peak's energy in HSE06, which misses our bar of 0.8 eV, and 9 to 11% less in DD-PBE0 and HISS. With no bar set, 53 neutral vacancies' filled levels in amorphous InGaZnO₄ were compared with the mean optical depths of states in two sorts of transistor, which were put down to vacancies only by comparison with DFT. On average HSE06's were 17 and 31% too shallow, DD-PBE0's 36 and 13% too deep, and HISS's within 15%. HSE06's gap of amorphous InGaZnO₄ is 21% under measured ones, and DD-PBE0's and HISS's are 8 to 9% over.", "cell": {"atoms": "In60 Ga6 Zn6 O105", "side_Å": 13.31, "film's_density_g/cm³": 6.57}, "site": "cell 2, site 75 (In2Ga), an O that was chosen at random, apart from its cell's others", "that_O_in_the_perfect_film": {"its_metals_(and_how_many_O_each_has)": "Ga at 1.88 Å (5 O), In at 2.05 Å (6 O), In at 2.08 Å (6 O)", "Bader_charge_e": -1.29, "electron's_potential_energy_over_the_mean_at_O_eV": 0.05, "atoms_within_3.5_Å_xyz": "O 0.00 0.00 0.00; Ga -1.12 1.50 -0.03; In -1.41 -1.49 -0.07; In 1.37 0.49 -1.49; O 0.30 2.30 -1.18; O -2.63 0.16 0.60; O -0.70 -2.04 2.02; O 2.43 -1.31 -1.10; O -1.26 2.45 1.53; O -0.26 0.32 -3.13; O 2.99 1.11 -0.01; In 1.30 -1.60 2.59; O -0.12 -3.26 -0.61; O -2.67 -1.00 -1.91; O -2.44 2.03 -1.32"}, "cell's_gap_eV": {"r²SCAN": 1.1, "HSE06": 2.11, "DD-PBE0": 2.8, "HISS": 3.0, "HSE06, relaxed": 2.17}, "calculated_static_permittivity_in_the_correction": 14.6, "charges": [{"charge": "+2", "starting_structures": "28, of which 2 went to another place or bonding", "film's_change": {"furthest_move": "In by 1.61 Å", "move_over_0.5_Å": "1 In and 7 O", "bonds_broken": "5 In–O, 1 Ga–O and 1 Zn–O", "bonds_made": "4 In–O"}, "atoms_within_3.5_Å_xyz": "In -1.39 -1.50 -0.13; O -2.00 0.37 0.45; In 1.52 0.41 -1.56; Ga -1.25 1.85 -0.39; O 0.49 2.04 -0.86; O 2.14 -1.27 -0.56; O -0.34 -1.97 1.88; O 0.00 -0.12 -3.00; O -0.18 -3.12 -0.71; O 3.13 1.08 -0.11; O 0.74 2.27 2.31; O -2.68 -0.99 -1.89", "formation_energy_eV": {"r²SCAN": 2.14, "HSE06": 2.15, "DD-PBE0": 2.76, "HISS": 2.99, "HSE06, relaxed": 2.24}, "of_which_the_images'_correction_in_r²SCAN_eV": 0.26, "a_lower_form_one_hop_away": {"hop": "the vacancy moves", "barrier_in_r²SCAN_eV": 0.75, "formation_energy_eV": {"r²SCAN": 1.84, "HSE06": 1.82, "DD-PBE0": 2.44, "HISS": 2.72, "HSE06, relaxed": 1.9}}}, {"charge": "+1", "starting_structures": "4, of which 4 gave electrons to the conduction band", "no_form": "r²SCAN found none here, and the hybrids weren't tried."}, {"charge": "0", "starting_structures": "28, of which 6 gave electrons to the conduction band", "trapped_electrons": {"of_the_highest_filled_level": "In with 5 O has 20% (and gains 0.64 e), In with 4 O has 13% (and gains 0.39 e)", "closest_of_those_metals": "In–In at 2.90 Å, against 3.69 in the perfect film"}, "film's_change": {"furthest_move": "In by 1.58 Å", "move_over_0.5_Å": "1 In and 2 O", "bonds_broken": "3 In–O and 1 Zn–O", "bonds_made": "4 In–O"}, "atoms_within_3.5_Å_xyz": "In -1.04 -1.33 -0.18; In 1.13 0.13 -1.43; Ga -1.28 1.78 -0.35; O 0.46 2.05 -0.84; O -2.28 0.36 0.44; O -0.40 -1.96 1.94; O 2.54 -1.40 -0.90; O -0.11 0.00 -3.18; O 3.13 1.10 0.07; O 0.76 2.30 2.37; O 0.08 -3.40 -0.50", "trapped_electrons'_Kohn–Sham_level_eV": {"r²SCAN": -0.11, "HSE06": -0.52, "DD-PBE0": -1.14, "HISS": -0.89, "HSE06, relaxed": -0.81}, "formation_energy_eV": {"r²SCAN": 3.06, "HSE06": 2.84, "DD-PBE0": 2.87, "HISS": 3.23, "HSE06, relaxed": 2.82}}], "level_(+2/0)_from_the_conduction_edge_eV": {"r²SCAN": 0.46, "HSE06": 0.35, "DD-PBE0": 0.05, "HISS": 0.12, "HSE06, relaxed": 0.29}, "that_level_with_the_lower_forms_one_hop_away_eV": {"r²SCAN": 0.61, "HSE06": 0.51, "DD-PBE0": 0.21, "HISS": 0.25, "HSE06, relaxed": 0.46}, "stable_charge_at_the_conduction_edge,_before_any_hop": {"r²SCAN": "+2", "HSE06": "+2", "DD-PBE0": "+2", "HISS": "+2", "HSE06, relaxed": "+2"}, "those_methods_agree_on_it": true, "notes": ["At charge +2, the film doesn't go back once the defect is undone, but in r²SCAN stays 0.22 eV over where it began.", "At charge 0, in r²SCAN, the highest filled level lies over the conduction edge or within 0.3 eV of it, so in a larger cell the band may take its electrons."], "note_on_the_runs": "A run of rough relaxations has up to four, with the time of all and the steps of the longest.", "run_times": ["rough r²SCAN relaxations of a search, in our DFT code, 41 runs (176 to 177 atoms): 32 to 854 s each on 8 vCPUs (AMD EPYC).", "relaxations with a learned potential, and not DFT, 2 runs (176 atoms): 5 to 8 s each on one shared H100.", "r²SCAN relaxation and single point, in our DFT code, 4 runs (176 to 177 atoms): 253 to 405 s each on 8 vCPUs (AMD EPYC, Intel Xeon).", "single points in HSE06, DD-PBE0, HISS, with the search for lower states, in our DFT code, 3 runs (176 to 177 atoms): 38 to 43 s each on one H200.", "HSE06 relaxation and single point, in our DFT code, 3 runs (176 to 177 atoms): 20 to 27 s each on one H200.", "rough r²SCAN relaxations of a search, in our DFT code (176 atoms): 317 s on 4 vCPUs (AMD EPYC).", "the molecule O₂ in each method, in our DFT code (2 atoms): 82 s on one H200.", "r²SCAN force constants by finite differences, in our DFT code (177 atoms): 580 s on 8 vCPUs (Intel Xeon).", "single points in r²SCAN, HSE06, DD-PBE0, HISS, with the search for lower states, in our DFT code (177 atoms): 156 s on one H200.", "single points in HSE06, with the search for lower states, in our DFT code (177 atoms): 43 s on one H200."]}